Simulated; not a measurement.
{"formula": "CrH2Cl6", "space_group": "C2/c", "property": "electric field gradients and quadrupole couplings", "method": {"name": "r²SCAN+U+rVV10 (U = 1 eV on Cr)", "program": "dft", "known_error": "In our tests on 74 crystals, none a known magnet or with a U, 83 quadrupole couplings lay typically 10% from the measured ones, but small ones can be far off, and in four salts with nearly degenerate d orbitals Fe's Mössbauer splittings were mostly 1.6 to 3 times too large."}, "notes": ["The gradients are for atoms at rest. Vzz is the tensor's principal value of largest size. A coupling is the size of eQVzz/h, for the isotope's tabulated quadrupole moment Q (Stone, IAEA, INDC(NDS)-0833, 2021). A site's number counts its element's sites in the structure's order.", "The gradients are those of the magnetic state, whose order, uneven filling of the orbitals or slight distortion can give a site a gradient or an asymmetry that the structure's symmetry forbids. Where it makes a site's atoms differ, the largest is given. An NQR line leaves out the hyperfine field of that order, which would split it.", "Our tests had no ²H.", "The remaining notes are on the crystal's structure and ground state.", "In our tests on five chlorides and bromides, the gap in r²SCAN with a U was up to 1.5 eV too narrow.", "r²SCAN+U+rVV10 can choose the wrong magnetic order, or give one to a crystal that really has none."], "caution": "Some of these results are doubtful; see the notes after them.", "structure": {"cell": {"a": 12.095, "b": 10.667, "c": 5.899, "beta": 96.5}, "sites": [["Cr", "4e", 0, 0.0936, 0.25], ["H", "8f", 0.1328, 0.4793, 0.4466], ["Cl", "8f", 0.1052, 0.0755, 0.6073], ["Cl", "8f", 0.1181, 0.2253, 0.1318], ["Cl", "8f", 0.1268, 0.4081, 0.6241]], "relaxed_in": "r²SCAN+U+rVV10 (U = 1 eV on Cr)", "starting_structure": "a calculated one from the Alexandria database"}, "values": {"sites": {"Cr": {"Vzz_1e21_V_per_m2": -5.26, "asymmetry": 0.34, "isotope": "53Cr", "quadrupole_coupling_size_MHz": 19.1, "highest_NQR_line_MHz": 9.73}, "H": {"Vzz_1e21_V_per_m2": 2.22, "asymmetry": 0.02, "isotope": "2H", "quadrupole_coupling_size_MHz": 0.154, "highest_NQR_line_MHz": 0.116}, "Cl1": {"Vzz_1e21_V_per_m2": -15.1, "asymmetry": 0.39, "Vzz_axis": "at 89° to its shortest bond (to Cr)", "isotope": "35Cl", "quadrupole_coupling_size_MHz": 29.9, "highest_NQR_line_MHz": 15.3}, "Cl2": {"Vzz_1e21_V_per_m2": -14.8, "asymmetry": 0.8, "Vzz_axis": "at 90° to its shortest bond (to Cr)", "isotope": "35Cl", "quadrupole_coupling_size_MHz": 29.2, "highest_NQR_line_MHz": 16.1}, "Cl3": {"Vzz_1e21_V_per_m2": 28.3, "asymmetry": 0.17, "Vzz_axis": "towards a neighbouring H", "isotope": "35Cl", "quadrupole_coupling_size_MHz": 55.9, "highest_NQR_line_MHz": 28.1}}}, "ground_state": {"method": "r²SCAN+U+rVV10", "program": "dft", "energy_above_hull_meV_per_atom": 101, "magnetic_order": "ferromagnetic", "kind_of_order_is_decided_in_this_method": false}, "notes_on_the_results": {"notes": ["By Löwdin's projections, Cl1's p orbital along the axis of Vzz holds 1.93 electrons, and the two across it 1.71 each on average; Cl2's p orbital along the axis of Vzz holds 1.92 electrons, and the two across it 1.67 each on average; Cl3's p orbital along the axis of Vzz holds 1.40 electrons, and the two across it 1.95 each on average. These counts move charge from anions to cations, so they compare only between sites with like neighbours, and to about 0.03 electron. In our tests such counts followed large changes of a gradient, but not always those of about 10%.", "Where the asymmetry is near 1, Vzz's sign and axis say little.", "The remaining notes are on the crystal's structure and ground state.", "The magnetic order is undecided, since the lowest states are too close to rank with confidence.", "The gap depends on the order: in r²SCAN+U+rVV10 and on the same k-points, another state, with opposed spins and no net moment, has a gap that is 0.07 eV wider.", "The electrons with a U may settle in several states, and this is the lowest that a search found in this cell."]}, "run_times": {"this_property": ["r²SCAN+U+rVV10 single point with electric field gradients (18 atoms, 128 k-points, spin-polarised): 23 s on 16 vCPUs (AMD EPYC).", "r²SCAN+U+rVV10 single point (18 atoms, 128 k-points, spin-polarised): 57 s on 16 vCPUs (Intel Xeon).", "Together these used 21 vCPU-minutes."]}}